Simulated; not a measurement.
{"formula": "Mn2Pd9Zn", "space_group": "P4/mmm", "property": "electric field gradients and quadrupole couplings", "method": {"name": "r²SCAN", "program": "our DFT code", "known_error": "In our tests on 74 crystals, none a known magnet or with a U, 83 quadrupole couplings lay typically 10% from the measured ones, but small ones can be far off, and in four salts with nearly degenerate d orbitals Fe's Mössbauer splittings were mostly 1.6 to 3 times too large."}, "notes": ["The gradients are for atoms at rest. Vzz is the tensor's principal value of largest size. A coupling is the size of eQVzz/h, for the isotope's tabulated quadrupole moment Q (Stone, IAEA, INDC(NDS)-0833, 2021). A site's number counts its element's sites in the structure's order.", "The gradients are those of the magnetic state, whose order, uneven filling of the orbitals or slight distortion can give a site a gradient or an asymmetry that the structure's symmetry forbids. Where it makes a site's atoms differ, the largest is given. An NQR line leaves out the hyperfine field of that order, which would split it.", "The remaining notes are on the crystal's structure and ground state.", "r²SCAN can give a metal moments that are too large, or that the real one lacks, and can choose the wrong order."], "caution": "Some of these results are doubtful; see the notes after them.", "structure": {"cell": {"a": 3.89, "c": 11.69}, "sites": [["Mn", "2g", 0, 0, 0.3313], ["Pd", "1c", 0.5, 0.5, 0], ["Pd", "2e", 0, 0.5, 0.5], ["Pd", "2h", 0.5, 0.5, 0.3332], ["Pd", "4i", 0, 0.5, 0.1652], ["Zn", "1a", 0, 0, 0]], "relaxed_in": "r²SCAN", "starting_structure": "a calculated one from the Alexandria database"}, "values": {"sites": {"Mn": {"Vzz_1e21_V_per_m2": -0.1, "asymmetry": 0.0, "Vzz_axis": "along c", "isotope": "55Mn", "quadrupole_coupling_size_MHz": 0.795, "highest_NQR_line_MHz": 0.238}, "Pd1": {"Vzz_1e21_V_per_m2": -1.89, "asymmetry": 0.0, "isotope": "105Pd", "quadrupole_coupling_size_MHz": 30.1, "highest_NQR_line_MHz": 9.03}, "Pd2": {"Vzz_1e21_V_per_m2": -2.2, "asymmetry": 0.45, "isotope": "105Pd", "quadrupole_coupling_size_MHz": 35.1, "highest_NQR_line_MHz": 10.2}, "Pd3": {"Vzz_1e21_V_per_m2": -2.29, "asymmetry": 0.0, "isotope": "105Pd", "quadrupole_coupling_size_MHz": 36.5, "highest_NQR_line_MHz": 10.9}, "Pd4": {"Vzz_1e21_V_per_m2": -1.89, "asymmetry": 0.1, "isotope": "105Pd", "quadrupole_coupling_size_MHz": 30.1, "highest_NQR_line_MHz": 9.01}, "Zn": {"Vzz_1e21_V_per_m2": 0.06, "asymmetry": 0.0, "isotope": "67Zn", "quadrupole_coupling_size_MHz": 0.173, "highest_NQR_line_MHz": 0.052}}}, "ground_state": {"method": "r²SCAN", "program": "our DFT code", "energy_above_hull_meV_per_atom": 19, "magnetic_order": "antiferromagnetic"}, "notes_on_the_results": {"notes": ["At Mn, a coarser mesh of k-points changes the gradient by 13%.", "By Löwdin's projections, Mn's d orbitals hold 5.43 electrons, and dxy + dx²−y² − (dxz + dyz)/2 − dz² is −0.01, with z along the axis of Vzz. These counts move charge from anions to cations, so they compare only between sites with like neighbours, and to about 0.03 electron. A positive imbalance makes Vzz more positive, but uneven p orbitals, which aren't counted, often outweigh it.", "The gradient at Pd1, Pd2, Pd3 and Pd4 is what is left of large parts that cancel. In our repeats of gradients over 0.3 × 10²¹ V/m² that passed our other checks, our DFT code's and VASP's sizes differed by over a quarter at 3 of 36 sites of Pd and 12 of 55 of Pt.", "At Pd1, Pd2, Pd3, Pd4 and Zn, a coarser mesh of k-points may change the gradient by up to a quarter, or by 0.04 × 10²¹ V/m² where it is small."]}, "run_times": {"this_property": ["Our DFT code, r²SCAN single point with electric field gradients, 2 runs (24 atoms, spin-polarised): 49 s (324 k-points) and 69 s (512 k-points) on 16 vCPUs (AMD EPYC).", "Our DFT code, r²SCAN single point (24 atoms, 324 k-points, spin-polarised): 65 s on 16 vCPUs (AMD EPYC).", "Together these used 49 vCPU-minutes."]}}